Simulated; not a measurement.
{"formula": "Pd8As2S", "space_group": "C2/m", "property": "band gap", "method": {"name": "HSE06, without phonons or spin–orbit coupling", "program": "dft", "known_error": "In our tests HSE06 closed several narrow gaps, of up to 0.3 eV, and an optical one of 0.75 eV. A zero can also be false where the real crystal has a lower symmetry."}, "notes": ["The calculation keeps the crystal's symmetry, so it could miss a gap that needs orbitals or charges to order, or atoms to pair."], "values": {"band_gap_eV": 0.0}, "structure": {"cell": {"a": 14.743, "b": 4.08, "c": 5.968, "beta": 110.09}, "sites": [["Pd", "4i", 0.0888, 0, 0.4458], ["Pd", "4i", 0.1716, 0, 0.9673], ["Pd", "4i", 0.2978, 0, 0.688], ["Pd", "4i", 0.4677, 0, 0.2005], ["As", "4i", 0.3241, 0, 0.3127], ["S", "2a", 0, 0, 0]], "relaxed_in": "r²SCAN", "starting_structure": "a calculated one from the Alexandria database"}, "ground_state": {"method": "r²SCAN", "program": "dft", "energy_above_hull_meV_per_atom": 72, "band_gap_eV": 0.0, "magnetic_order": "none"}, "run_times": {"this_property": ["HSE06 single point with band energies (11 atoms, 135 k-points, bands at 13 k-points): 51 s on 16 vCPUs (AMD EPYC).", "HSE06 single point (11 atoms, 135 k-points): 28 s on 16 vCPUs (AMD EPYC).", "Together these used 21 vCPU-minutes."]}}